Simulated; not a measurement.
{"fragment": "Ru(cyclo[CH2CHCHCHCHCH])(CO)3", "formula": "RuC9H7O3", "face": "RuAl(110)", "about": "Part of a network of reactions for the thermal atomic layer deposition of RuAl on itself. The slab was cut from the crystal at rev-vdW-DF2's lattice (a = 2.993 Å), and is 6.3 Å thick, with its lowest 50% of atoms held and Al and Ru outermost. In rev-vdW-DF2 its surface energy is 42% above that of the lowest face that was tried, (100), at chemical potentials midway between those of the film's equilibria with its two neighbouring solids. In rev-vdW-DF2's tests of this slab with Cl, CO and an adatom, a finer k-mesh than the energies' moved an energy of adsorption by up to 0.007 eV (0.4%), a wider cell (where the site was the same) by 0.01 eV (0.6%), and more held layers by 0.05 eV (2.7%), where the percentages are of those energies' mean size. The clean slab has no moment in rev-vdW-DF2, but r²SCAN+rVV10 has a magnetic state that is 1 meV an atom lower, which isn't used.", "method": "Plane-wave PAW DFT. rev-vdW-DF2 made the structures and vibrations, from starts that learned potentials proposed, and r²SCAN+rVV10, optB88-vdW and RPBE are single points on those structures. optB88-vdW is close kin to rev-vdW-DF2, so their agreement shows little, and RPBE has no dispersion, so it binds large fragments too weakly. A star marks what is adsorbed. Each fragment is alone in its cell on a clean face, where a film that grows is crowded and rough. Energies are electronic, with no zero-point energy unless they say so. The slab is Al56Ru56, with its lowest 56 atoms held, in a cell of 1.77 nm² by 25 Å, with a dipole correction. Its k-mesh is 2×2 shifted for structures and 3×3 shifted for energies, which are extrapolated from a Gaussian smearing of 0.2 eV. Each energy had a search for lower electronic states. rev-vdW-DF2's also tested for a magnet, and the other methods have spin only where it found one. Free molecules and solids were relaxed in rev-vdW-DF2 too, in cells and meshes of their own, and each method has one cutoff for them and the slab. Atoms count as bonded within 1.22 times the sum of their covalent radii plus 0.1 Å, and hollows of different stacking aren't told apart. Wavenumbers are with the slab held still, so by the reduced mass the stretch of a bond to one of its atoms is too low, by up to about half where that atom is much the lighter.", "search": "The learned potential PET-MAD relaxed 112 starts, which were made by docking it at random sites. It then tried 96 changes to the lowest. Another learned potential relaxed 144 more starts. DFT relaxed 6 of the proposed structures. Its state came from none of those searches' starts, but from a second search or a saddle's descent.", "known_errors": ["Against 9 binding energies of H, O and small molecules on Ru, Rh and Ir, derived from measurements, the mean absolute error was 0.33 eV (29% of the mean size) in rev-vdW-DF2, 0.49 (43%) in r²SCAN+rVV10, 0.33 (29%) in optB88-vdW and 0.29 (25%) in RPBE. In rev-vdW-DF2, all of them were too strong. RPBE's error is mostly that of NH₃ and two alkanes, which it binds too weakly or not at all. In rev-vdW-DF2, 7 differences between them of over 0.2 eV (0.61 on average) were 25% off, and 100% had the right sign. So rev-vdW-DF2 missed our pass mark (0.2 eV and 25%, with differences under 50% off and 85% right in sign). Trends between faces are barely tested. No measured case had a halogen, a precursor or a large ligand, or was on Mo or a compound.", "In all 26 whole reactions that were checked against tabulated enthalpies (of metal halides, carbonyls and RuO₄), all four methods put the way from the gaseous precursor to the film too far uphill, by a mean 1.6 to 1.9 eV a molecule (47% to 57% of the mean size). Their spread doesn't show this error, and how it's shared among the steps is unknown.", "A random 75 early fragments were searched again, about three times as hard and from another seed. In rev-vdW-DF2 that found a state over 0.1 eV lower (3% of a mean formation energy) in 6 of them, by at most 0.8 eV. The larger ones among them had had about 50 to 65 starts on PET-MAD, where later ones have 112."], "first_starts_that_became_something_else_on_PET-MAD": {"Ru(cyclo[CH2CHCHCHCHCH])(CO)2* + CO*": 34, "Ru(cyclo[CH2CHCHCHCHCH])(CO)* + 2 CO*": 10, "Ru(cyclo[CH2CHCHCHCHCH])(OCCO)(CO)*": 2, "Ru(cyclo[CCCHCH2CHCH])(OCCO)(CO)* + 2 H*": 1, "others": 7}, "formation_energy_eV": {"reaction": "Ru(solid) + 9 CH4(g) + 3 H2O(g) → Ru(cyclo[CH2CHCHCHCHCH])(CO)3* + 17.5 H2(g)", "rev-vdW-DF2": 8.54, "r²SCAN+rVV10": 9.52, "optB88-vdW": 8.53, "RPBE": 12.33, "range": "3.80 eV, 39% of their mean size (0.99 eV without RPBE)", "signs": "agree"}, "in_rev-vdW-DF2": {"bonded": "Ru to 2 Al and 2 Ru; C to 1 Ru; C to 1 Al and 1 Ru (×2); C to 1 Al and 2 Ru (×2); O to 1 Ru (×2); C to 2 Ru", "bonds_to_the_slab_Å": {"Ru1–Al(s)": [2.51, 2.6], "Ru1–Ru(s)": [2.82, 2.85], "C2–Ru(s)": [2.21], "C11–Ru(s)": [2.32], "C11–Al(s)": [2.46], "C13–Ru(s)": [2.27], "C13–Al(s)": [2.42], "C15–Ru(s)": [2.04, 2.21], "C15–Al(s)": [2.34], "O16–Ru(s)": [2.36], "C17–Ru(s)": [2.03, 2.33], "C17–Al(s)": [2.28], "O18–Ru(s)": [2.26], "C19–Ru(s)": [1.99, 2.05]}, "own_bonds_Å": {"Ru1–C4": 2.42, "C2–C4": 1.46, "Ru1–C6": 2.21, "C4–C6": 1.41, "C6–C8": 1.5, "C8–C11": 1.53, "C2–C13": 1.43, "C11–C13": 1.51, "Ru1–C15": 2.09, "C15–O16": 1.23, "Ru1–C17": 2.03, "C17–O18": 1.25, "Ru1–O20": 2.35, "C19–O20": 1.23}, "bader_charge_e": -2.67, "bader_charges_e": {"Ru1": 0.05, "C2": -0.11, "C4": -0.09, "C6": -0.12, "C8": 0.06, "C11": -0.23, "C13": -0.27, "C15": 0.33, "O16": -1.05, "C17": 0.31, "O18": -1.07, "C19": 0.42, "O20": -1.1}, "work_function_eV": {"clean": 4.91, "with_it": 4.75}, "d_band_centre_of_the_bonded_atoms_when_clean_eV": -0.83, "largest_move_of_a_slab_atom_Å": 0.29, "wavenumbers_cm-1": "98 108 119 131 147 156 169 181 202 212 234 246 265 290 298 316 343 349 367 386 389 411 430 457 473 521 532 542 580 719 739 815 819 874 901 922 952 978 1027 1054 1090 1120 1161 1223 1281 1318 1355 1385 1416 1439 1455 1486 1508 2816 2846 2957 2996 3009 3028 3083", "poses_and_their_eV_above_it_on_the_structures_mesh": [["Ru to 2 Al and 2 Ru; C to 1 Ru; C to 1 Al and 1 Ru (×2); C to 1 Al and 2 Ru (×2); O to 1 Ru (×2); C to 2 Ru", 0.0], ["Ru to 1 Al and 2 Ru; C to 1 Ru (×6); H to 1 Ru", 0.08], ["Ru to 2 Al and 2 Ru; C to 1 Ru (×3); C to 1 Al and 2 Ru (×2); O to 1 Ru (×2)", 0.46], ["Ru to 2 Al and 2 Ru; C to 1 Ru (×3); H to 1 Ru; C to 1 Al and 1 Ru; C to 1 Al and 2 Ru (×2); O to 1 Ru (×2)", 0.48]], "structure_Å": "Ru1 0.00 0.00 1.96; C2 3.48 -0.01 2.32; H3 4.30 0.64 2.66; C4 2.20 0.30 2.94; H5 2.03 1.34 3.23; C6 1.41 -0.71 3.51; H7 0.76 -0.45 4.36; C8 1.90 -2.13 3.41; H9 1.09 -2.86 3.55; H10 2.63 -2.30 4.24; C11 2.63 -2.35 2.08; H12 3.02 -3.39 2.08; C13 3.78 -1.37 1.98; H14 4.77 -1.74 2.26; C15 -1.99 0.49 1.51; O16 -2.91 0.29 2.30; C17 -0.20 -1.99 1.59; O18 -0.82 -2.87 2.22; C19 0.09 2.51 1.46; O20 0.09 2.24 2.66; Al(s) 1.35 0.76 -0.02; Al(s) -1.17 -0.91 -0.18; Ru(s) -1.22 1.72 0.09; Ru(s) 1.31 -1.85 0.24; Ru(s) 3.76 -0.07 0.12; Al(s) 3.76 -2.62 -0.08; Ru(s) -3.57 0.00 0.05; Ru(s) -1.14 -3.48 0.07; Ru(s) 1.21 3.40 0.08"}, "notes_on_the_results": {"doubts": ["It has a ligand that touches its Ru only by another atom than the usual C, which is 2.56 Å away."]}, "run_times": ["a search for a fragment's poses with the learned potential PET-MAD (132 atoms): 1,904 s on 16 vCPUs (AMD EPYC).", "relaxations with a learned potential, and not DFT (132 atoms): 53 s on one shared H100.", "rev-vdW-DF2 relaxation of a slab, 7 runs (112 to 132 atoms): 59 to 658 s each on 16 vCPUs (AMD EPYC, Intel Xeon).", "rev-vdW-DF2 single point on a slab, with a search for lower electronic states, 4 runs (112 to 132 atoms): 43 to 1,091 s each on 16 vCPUs (AMD EPYC, Intel Xeon).", "r²SCAN+rVV10 single point on a slab, with a search for lower electronic states, 2 runs (112 to 132 atoms): 177 to 448 s each on 16 vCPUs (AMD EPYC, Intel Xeon).", "optB88-vdW single point on a slab, with a search for lower electronic states, 2 runs (112 to 132 atoms): 86 to 302 s each on 16 vCPUs (AMD EPYC, Intel Xeon).", "RPBE single point on a slab, with a search for lower electronic states, 2 runs (112 to 132 atoms): 69 to 91 s each on 16 vCPUs (AMD EPYC).", "rev-vdW-DF2 force constants of an adsorbate by finite differences in the DFT code, 4 runs (132 atoms): 1,223 to 1,442 s each on 16 vCPUs (AMD EPYC, Intel Xeon)."]}